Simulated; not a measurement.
{"formula": "Cu2ZnGeSe4", "space_group": "I-42m", "property": "relaxed structure and ground state", "method": {"name": "revPBE+D3", "program": "dft", "in_general": "The crystal is relaxed with density functional theory in a plane-wave PAW code, using revPBE+D3, with spin. That is revPBE, a GGA functional, with the D3(BJ) correction for dispersion forces. DFT starts from a learned potential's guess (PET-MAD or PET-OMat) where that lies near the starting structure, and from the starting structure too where the guess goes far. A few collinear magnetic orders are tried wherever a moment survives, and the relaxation keeps the starting symmetry unless such an order lowers it. All this is at 0 K, for perfectly ordered crystals, without zero-point energy, spin–orbit coupling or a Hubbard U."}, "values": {"volume_Å3_per_atom": 21.26, "density_g_per_cm3": 5.67, "formation_energy_eV_per_atom": -0.255, "band_gap_eV": 0.0, "magnetic_order": "none"}, "structure": {"cell": {"a": 5.54, "c": 11.085}, "sites": [["Cu", "4d", 0, 0.5, 0.25], ["Zn", "2a", 0, 0, 0], ["Ge", "2b", 0, 0, 0.5], ["Se", "8i", 0.2465, 0.2465, 0.37]], "relaxed_in": "revPBE+D3", "starting_structure": "a calculated one from the Materials Project", "before_relaxation": {"space_group": "I-42m", "cell": {"a": 5.653, "c": 11.291}, "sites": [["Cu", "4d", 0, 0.5, 0.25], ["Zn", "2a", 0, 0, 0], ["Ge", "2b", 0, 0, 0.5], ["Se", "8i", 0.2456, 0.2456, 0.3699]]}}, "notes_on_the_results": {"notes": ["Relaxed Cu₂ZnGeSe₄: space group I-42m, 8 atoms in the primitive cell, 21.26 Å³ per atom, 5.67 g/cm³", "Neighbours: Cu has 4 Se at 2.37 Å [CuSe₄ tetrahedron]. Zn has 4 Se at 2.45 Å [ZnSe₄ tetrahedron]. Ge has 4 Se at 2.41 Å [GeSe₄ tetrahedron]. Se has 2 Cu at 2.37 Å, 1 Ge at 2.41 Å and 1 Zn at 2.45 Å. The shortest Cu–Cu distance is 3.92 Å, Zn–Ge 3.92 Å, Cu–Zn 3.92 Å and Cu–Ge 3.92 Å.", "Formation energy: −0.255 eV per atom, from fcc Cu (space group Fm-3m), hcp Zn (space group P6_3/mmc), Ge (space group Fd-3m) and trigonal Se (space group P3_121).", "Magnetism: no moments. No lower state came from starting with parallel spins.", "Band gap (revPBE+D3): none, or under 0.05 eV, as the valence and conduction bands touch or nearly do. They are at most 0.01 eV apart, and the search goes no further. The density of states at the Fermi level, averaged over about 0.1 eV, is under 0.02 per eV per atom."]}, "run_times": {"this_calculation": ["revPBE+D3 single point, 5 runs (8 atoms): from 8 s (200 k-points, light settings) to 18 s (600 k-points) on 4 vCPUs, summing to 64 s.", "revPBE+D3 relaxation (8 atoms, 245 k-points, 5 steps): 24 s on 4 vCPUs (AMD EPYC).", "revPBE+D3 single point with band energies, 2 runs (8 atoms, 245 k-points): 9 s (bands at 3 k-points) and 22 s (bands at 114 k-points) on 4 vCPUs (AMD EPYC).", "revPBE+D3 single point with band energies (8 atoms, 245 k-points, bands at 399 k-points): 14 s on 16 vCPUs (AMD EPYC).", "s-dftd3, D3 dispersion energies at several volumes (8 atoms): 1 s on 4 vCPUs (AMD EPYC).", "Together these used 12 vCPU-minutes."]}}